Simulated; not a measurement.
{"formula": "Sr3PbCl8", "space_group": "I4/mmm", "property": "orbital make-up of the electronic states", "method": {"name": "r²SCAN+rVV10, with Löwdin's projections of the states", "program": "our DFT code", "known_error": "In our tests on 61 crystals, our DFT code and VASP agreed within 0.05 eV on a centre and 1 point on a share nine times in ten, but another choice of orbitals often changes a share by 10 to 60% of itself, and typically moves a centre by 0.1 eV, or by 0.3 for an early metal's d and 0.7 for a metal's p."}, "notes": ["Our DFT code projects the states on free atoms' orbitals, made orthogonal by Löwdin's method, and our own script averages over energy, so counts and shares are approximate.", "A shell's centre is the mean energy of the middle 80% of its filled states, over all its element's atoms, and its marks are the means around their 10% and 90% points. Its count includes its share of the bonds, so a formally empty shell has one too.", "Energies are from the valence-band top, and states are counted down to −17 eV. A shell may have gaps between its marks, so its centre is a mean and needn't be a level. Weight in a distant band can pull a mark far out, and the centre too.", "The shares of the highest filled and the lowest empty state are means over any states that are degenerate with them. Those within 0.3 eV can differ, since a flatter band nearby can outweigh that state.", "The rest of the states lies in shells that aren't named, such as most elements' outer s, or in no orbital, as between the atoms. Most metals' empty p shells aren't projected on, so their neighbours' counts and shares take in part of that weight.", "The empty d shell of Sr is projected on for the shares, and not for the counts.", "The d shell of Sr is wide enough to take in part of the neighbours' states, so its weight in the filled states can be too high.", "These states are calculated without spin–orbit coupling, which would split Pb 6p.", "The remaining notes are on the crystal's structure and ground state.", "Without spin–orbit coupling, the gap in r²SCAN+rVV10 of a halide of Tl or Pb is typically about 10% too narrow.", "With spin–orbit coupling a gap in r²SCAN+rVV10 is usually too narrow, so it needn't be nearer the real one than the gap without."], "values": {"filled_shells": {"Pb 6s": {"electrons_per_atom": 2.0, "centre_eV": -5.68, "lower_mark_eV": -6.8, "upper_mark_eV": -0.4}, "Pb 6p": {"electrons_per_atom": 1.2, "centre_eV": null, "lower_mark_eV": null, "upper_mark_eV": -1.5}, "Cl 3p": {"electrons_per_atom": 5.7, "centre_eV": -1.51, "lower_mark_eV": -2.6, "upper_mark_eV": -0.5}}, "shares_within_0.3_eV_of_the_valence_band_top_percent": {"Cl 3p": 84, "Pb 6s": 14, "Sr 4d": 1, "the rest": 1}, "shares_within_0.3_eV_of_the_conduction_band_bottom_percent": {"Pb 6p": 64, "Sr 4d": 16, "Cl 3p": 7, "the rest": 13}, "shares_of_the_highest_filled_state_percent": {"Cl 3p": 82, "Pb 6s": 18}, "shares_of_the_lowest_empty_state_percent": {"Pb 6p": 62, "Sr 4d": 14, "Cl 3p": 7, "the rest": 17}}, "structure": {"cell": {"a": 6.952, "c": 13.903}, "sites": [["Sr", "2a", 0, 0, 0], ["Sr", "4d", 0, 0.5, 0.25], ["Pb", "2b", 0, 0, 0.5], ["Cl", "16m", 0.2498, 0.2498, 0.1251]], "relaxed_in": "r²SCAN+rVV10", "starting_structure": "a calculated one, made by putting other elements into a structure from the Materials Project or the Crystallography Open Database and relaxing it with the learned potential PET-OMat"}, "ground_state": {"method": "r²SCAN+rVV10", "program": "our DFT code", "energy_above_hull_meV_per_atom": 14, "magnetic_order": "none"}, "notes_on_the_results": {"notes": ["Part of Pb 6p lies far down, among the s bands, which pull its lower mark down to −13.7 eV, and can pull its centre too, which comes out at −4.26 eV, so neither is given as a value."]}, "run_times": {"this_property": ["Our DFT code, r²SCAN+rVV10 single point with density of states, 2 runs (12 atoms, 4×4×4 k-mesh, 9×9×9 k-mesh for the density of states): 24 to 29 s each on 16 vCPUs (Intel Xeon).", "Of these, the runs added for the analysis of the shells (methods run: r²SCAN+rVV10) used 7.7 vCPU-minutes.", "Of these, the runs added for the analysis of the band edges (methods run: r²SCAN+rVV10) used 6.4 vCPU-minutes.", "A calculation may also rest on runs that weren't added for it."]}}